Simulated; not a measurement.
{"formula": "C2H7N4SBr", "space_group": "P-1", "property": "phonon spectrum", "method": {"name": "harmonic phonons by finite displacements in r²SCAN+rVV10", "program": "The DFT code for the forces and phonopy 4.13 for the interpolation, with our own scripts for the force constants and sums", "known_error": "In our tests of r²SCAN on insulators without moments, the highest optical frequency at Γ, without any longitudinal shift, was typically 1.3% from the measured one (91 crystals) and the entropy at 298 K 1.2% (62), with nine in ten within about 6 and 4%, but one soft polar mode was 30% too low."}, "notes": ["The force constants are from frozen waves at 8 distinct wavevectors, on a superlattice that is at least 9 Å across.", "The LO–TO splitting is from Born charges and ε∞ found by perturbation theory with r²SCAN.", "The optical frequencies at Γ are without the shift of the longitudinal modes.", "The sums over the modes are given whether or not the crystal survives to each temperature, and leave out anharmonicity and thermal expansion.", "The low modes, which move whole molecules or free atoms against one another, weren't tested against measurement.", "An instability between the calculated wavevectors could be missed, as could a weak one to a uniform strain.", "The Debye temperature is that of a Debye spectrum with the same mean frequency, and can lie far from the usual one, which rests on the sound waves.", "The dispersion's lines are in the reciprocal axes of the conventional cell, and run from Γ up to the wave that doubles the primitive cell. A point with * is interpolated, which is least sure for the lowest branches, and can make a real mode imaginary. At ζ = 0 the longitudinal modes have their shift for that direction. On a superlattice under 10 Å across, a low mode with * can be off by half or more, as one was in our test of HfVGe. Here the interpolation may well make the lowest modes too soft.", "Wavevectors q are in the reciprocal axes of the conventional cell.", "The remaining notes are on the crystal's structure and ground state.", "In a crystal of molecules, the gap in r²SCAN+rVV10 was typically 35 to 45% narrower than by G₀W₀ in our tests."], "caution": "Some of these results are doubtful; see the notes after them.", "values": {"has_imaginary_modes": null, "highest_frequency_cm-1": 3558, "optical_frequencies_at_gamma_cm-1": [43, 57, 67, 74, 80, 86, 87, 88, 103, 107, 109, 115, 126, 133, 134, 146, 154, 171, 171, 259, 261, 348, 357, 411, 426, 438, 445, 448, 502, 518, 522, 535, 538, 545, 567, 616, 616, 627, 628, 653, 656, 703, 707, 726, 736, 738, 757, 759, 762, 994, 997, 1084, 1085, 1111, 1114, 1156, 1158, 1346, 1350, 1393, 1397, 1516, 1523, 1534, 1542, 1613, 1616, 1637, 1640, 1644, 1648, 1710, 1721, 3271, 3274, 3315, 3324, 3342, 3357, 3357, 3363, 3473, 3477, 3494, 3494, 3543, 3544], "highest_longitudinal_frequency_at_gamma_cm-1": 3558, "frequencies_at_zone_boundary_cm-1": {"q = (0, 1/2, 1/2)": [23, 40, 40, 55, 58, 60, 65, 68, 84, 90, 94, 102, 105, 108, 114, 126, 134, 135, 148, 151, 173, 175, 261, 262, 350, 352, 419, 431, 433, 451, 460, 496, 519, 520, 538, 543, 547, 576, 616, 621, 623, 628, 652, 653, 704, 708, 735, 742, 745, 747, 757, 761, 993, 996, 1084, 1087, 1113, 1116, 1154, 1157, 1345, 1353, 1396, 1397, 1521, 1529, 1534, 1534, 1615, 1635, 1635, 1640, 1643, 1654, 1716, 1722, 3284, 3285, 3318, 3318, 3340, 3354, 3362, 3372, 3474, 3480, 3492, 3503, 3546, 3547], "q = (1/2, 1/2, 0)": [23, 39, 53, 58, 64, 68, 73, 80, 86, 90, 98, 101, 103, 116, 118, 128, 135, 138, 142, 148, 172, 172, 258, 260, 349, 357, 418, 428, 447, 454, 465, 491, 507, 516, 524, 530, 573, 600, 620, 641, 651, 652, 663, 678, 698, 703, 711, 712, 730, 733, 756, 758, 995, 995, 1084, 1086, 1113, 1115, 1155, 1156, 1345, 1356, 1395, 1402, 1518, 1524, 1535, 1538, 1614, 1627, 1637, 1639, 1646, 1648, 1721, 1724, 3278, 3282, 3315, 3320, 3340, 3350, 3356, 3372, 3473, 3480, 3487, 3491, 3542, 3547], "q = (0, 1/2, 0)": [26, 30, 35, 50, 57, 66, 72, 73, 78, 86, 91, 101, 106, 116, 122, 126, 132, 133, 144, 156, 172, 175, 261, 263, 350, 353, 430, 433, 435, 451, 456, 484, 514, 525, 531, 548, 550, 576, 612, 622, 627, 629, 652, 653, 702, 708, 726, 739, 743, 756, 758, 760, 994, 995, 1084, 1086, 1114, 1114, 1155, 1156, 1340, 1354, 1397, 1397, 1521, 1526, 1530, 1538, 1623, 1626, 1638, 1639, 1648, 1657, 1711, 1726, 3282, 3292, 3316, 3319, 3340, 3356, 3358, 3378, 3473, 3481, 3489, 3503, 3543, 3553], "q = (0, 0, 1/2)": [26, 30, 40, 44, 56, 58, 71, 77, 79, 86, 91, 105, 106, 112, 122, 129, 131, 133, 148, 151, 169, 173, 259, 263, 348, 357, 420, 427, 441, 442, 454, 506, 519, 522, 535, 540, 556, 565, 616, 620, 628, 628, 652, 657, 703, 707, 729, 738, 745, 748, 760, 762, 995, 997, 1084, 1089, 1112, 1114, 1156, 1158, 1346, 1364, 1394, 1396, 1516, 1530, 1532, 1545, 1610, 1620, 1636, 1640, 1643, 1652, 1718, 1723, 3273, 3274, 3324, 3325, 3342, 3358, 3358, 3363, 3473, 3488, 3493, 3498, 3543, 3544], "q = (1/2, 1/2, 1/2)": [36, 37, 42, 59, 64, 72, 77, 79, 83, 91, 93, 100, 111, 114, 127, 128, 130, 134, 143, 146, 169, 175, 258, 260, 350, 356, 416, 431, 447, 452, 466, 489, 504, 511, 524, 526, 575, 615, 630, 630, 648, 651, 657, 687, 694, 704, 706, 713, 729, 736, 755, 758, 994, 996, 1084, 1085, 1112, 1116, 1154, 1156, 1345, 1357, 1396, 1401, 1521, 1523, 1536, 1537, 1613, 1623, 1637, 1643, 1645, 1645, 1717, 1727, 3278, 3281, 3314, 3320, 3341, 3351, 3354, 3372, 3473, 3480, 3488, 3489, 3542, 3546], "q = (1/2, 0, 0)": [42, 44, 53, 59, 67, 70, 73, 81, 85, 95, 100, 101, 108, 112, 121, 125, 130, 134, 141, 150, 160, 170, 257, 260, 352, 354, 416, 428, 448, 450, 451, 508, 510, 520, 526, 532, 584, 588, 618, 642, 649, 653, 661, 667, 696, 696, 714, 715, 733, 742, 758, 758, 993, 998, 1084, 1086, 1112, 1112, 1157, 1158, 1347, 1354, 1396, 1402, 1520, 1521, 1537, 1538, 1606, 1619, 1638, 1641, 1654, 1659, 1712, 1722, 3272, 3274, 3317, 3321, 3340, 3353, 3360, 3366, 3473, 3478, 3488, 3491, 3542, 3545], "q = (1/2, 0, 1/2)": [45, 54, 55, 64, 64, 69, 69, 77, 91, 93, 98, 99, 105, 113, 121, 124, 131, 132, 143, 148, 165, 165, 257, 260, 352, 354, 418, 427, 441, 451, 457, 488, 515, 518, 529, 532, 588, 592, 631, 633, 649, 655, 656, 667, 693, 704, 705, 718, 729, 746, 757, 757, 993, 999, 1084, 1085, 1112, 1112, 1156, 1158, 1348, 1355, 1395, 1403, 1521, 1523, 1536, 1537, 1611, 1616, 1638, 1640, 1654, 1654, 1716, 1719, 3272, 3274, 3317, 3321, 3340, 3351, 3362, 3366, 3473, 3479, 3486, 3491, 3542, 3545]}, "dispersion_cm-1": {"(ζ, 0, 0)": {"ζ = 0": [0, 0, 0, 43, 58, 67, 74, 82, 86, 87, 95, 103, 108, 111, 115, 126, 133, 139, 148, 153, 171, 171, 259, 262, 348, 357, 426, 427, 445, 448, 462, 502, 518, 523, 535, 538, 567, 586, 616, 621, 627, 639, 653, 656, 703, 708, 726, 736, 738, 759, 759, 762, 994, 997, 1084, 1088, 1111, 1114, 1156, 1158, 1346, 1359, 1396, 1397, 1516, 1526, 1534, 1543, 1616, 1617, 1637, 1642, 1644, 1648, 1719, 1721, 3273, 3274, 3322, 3324, 3343, 3357, 3358, 3364, 3473, 3486, 3494, 3495, 3543, 3546], "ζ = 1/4*": [31, 35, 42, 53, 56, 67, 68, 77, 85, 91, 98, 103, 107, 113, 118, 123, 133, 135, 149, 155, 164, 169, 258, 261, 351, 355, 420, 427, 445, 450, 459, 499, 518, 520, 526, 535, 580, 588, 619, 630, 636, 651, 654, 663, 700, 703, 716, 728, 735, 754, 758, 759, 994, 998, 1084, 1087, 1111, 1114, 1157, 1158, 1346, 1357, 1395, 1400, 1517, 1527, 1533, 1540, 1611, 1618, 1638, 1641, 1648, 1654, 1716, 1721, 3272, 3274, 3321, 3322, 3341, 3354, 3359, 3367, 3473, 3481, 3492, 3493, 3542, 3546], "ζ = 1/2": [42, 44, 53, 59, 67, 70, 73, 81, 85, 95, 100, 101, 108, 112, 121, 125, 130, 134, 141, 150, 160, 170, 257, 260, 352, 354, 416, 428, 448, 450, 451, 508, 510, 520, 526, 532, 584, 588, 618, 642, 649, 653, 661, 667, 696, 696, 714, 715, 733, 742, 758, 758, 993, 998, 1084, 1086, 1112, 1112, 1157, 1158, 1347, 1354, 1396, 1402, 1520, 1521, 1537, 1538, 1606, 1619, 1638, 1641, 1654, 1659, 1712, 1722, 3272, 3274, 3317, 3321, 3340, 3353, 3360, 3366, 3473, 3478, 3488, 3491, 3542, 3545]}, "(0, ζ, 0)": {"ζ = 0": [0, 0, 0, 43, 59, 67, 74, 80, 86, 87, 93, 103, 109, 112, 115, 126, 133, 139, 153, 154, 171, 173, 259, 265, 348, 357, 425, 426, 439, 447, 448, 502, 518, 522, 535, 538, 557, 567, 616, 616, 627, 630, 653, 656, 703, 707, 726, 737, 738, 759, 759, 762, 994, 997, 1084, 1086, 1111, 1114, 1156, 1158, 1346, 1351, 1397, 1397, 1516, 1524, 1534, 1543, 1616, 1632, 1637, 1640, 1648, 1661, 1711, 1721, 3274, 3292, 3315, 3324, 3343, 3357, 3357, 3378, 3473, 3482, 3494, 3496, 3543, 3554], "ζ = 1/4*": [13, 18, 39, 40, 56, 67, 71, 77, 79, 84, 97, 101, 110, 117, 118, 123, 132, 139, 146, 157, 172, 173, 261, 263, 348, 355, 428, 430, 438, 445, 454, 493, 517, 521, 534, 542, 554, 572, 613, 620, 627, 630, 652, 655, 702, 708, 726, 739, 739, 757, 759, 761, 994, 996, 1084, 1086, 1112, 1115, 1155, 1158, 1342, 1353, 1397, 1397, 1517, 1525, 1533, 1540, 1618, 1631, 1637, 1640, 1647, 1659, 1710, 1724, 3278, 3292, 3315, 3322, 3341, 3356, 3358, 3378, 3473, 3481, 3490, 3501, 3543, 3553], "ζ = 1/2": [26, 30, 35, 50, 57, 66, 72, 73, 78, 86, 91, 101, 106, 116, 122, 126, 132, 133, 144, 156, 172, 175, 261, 263, 350, 353, 430, 433, 435, 451, 456, 484, 514, 525, 531, 548, 550, 576, 612, 622, 627, 629, 652, 653, 702, 708, 726, 739, 743, 756, 758, 760, 994, 995, 1084, 1086, 1114, 1114, 1155, 1156, 1340, 1354, 1397, 1397, 1521, 1526, 1530, 1538, 1623, 1626, 1638, 1639, 1648, 1657, 1711, 1726, 3282, 3292, 3316, 3319, 3340, 3356, 3358, 3378, 3473, 3481, 3489, 3503, 3543, 3553]}, "(0, 0, ζ)": {"ζ = 0": [0, 0, 0, 43, 61, 67, 74, 81, 86, 87, 90, 103, 107, 115, 118, 126, 133, 134, 146, 153, 171, 171, 259, 263, 348, 357, 420, 426, 444, 448, 448, 502, 518, 522, 535, 539, 555, 567, 616, 616, 627, 637, 653, 656, 703, 707, 726, 736, 738, 758, 759, 762, 995, 997, 1084, 1088, 1112, 1114, 1156, 1158, 1346, 1364, 1393, 1397, 1516, 1529, 1534, 1544, 1613, 1616, 1637, 1640, 1647, 1648, 1721, 1721, 3273, 3274, 3324, 3324, 3343, 3357, 3359, 3364, 3473, 3488, 3494, 3497, 3543, 3544], "ζ = 1/4*": [15, 20, 29, 47, 52, 66, 73, 78, 84, 87, 95, 98, 108, 111, 123, 126, 132, 134, 147, 152, 169, 172, 259, 263, 348, 357, 420, 426, 442, 445, 452, 504, 518, 522, 535, 540, 556, 566, 616, 618, 627, 633, 652, 657, 703, 707, 729, 735, 741, 755, 760, 762, 995, 997, 1084, 1088, 1112, 1114, 1156, 1158, 1346, 1364, 1394, 1396, 1516, 1529, 1533, 1545, 1611, 1618, 1636, 1640, 1644, 1651, 1719, 1723, 3273, 3274, 3324, 3324, 3342, 3357, 3358, 3363, 3473, 3488, 3493, 3497, 3543, 3544], "ζ = 1/2": [26, 30, 40, 44, 56, 58, 71, 77, 79, 86, 91, 105, 106, 112, 122, 129, 131, 133, 148, 151, 169, 173, 259, 263, 348, 357, 420, 427, 441, 442, 454, 506, 519, 522, 535, 540, 556, 565, 616, 620, 628, 628, 652, 657, 703, 707, 729, 738, 745, 748, 760, 762, 995, 997, 1084, 1089, 1112, 1114, 1156, 1158, 1346, 1364, 1394, 1396, 1516, 1530, 1532, 1545, 1610, 1620, 1636, 1640, 1643, 1652, 1718, 1723, 3273, 3274, 3324, 3325, 3342, 3358, 3358, 3363, 3473, 3488, 3493, 3498, 3543, 3544]}}, "density_of_states": {"bin_width_cm-1": 200, "percent_of_modes": [24, 4, 13, 16, 2, 7, 4, 5, 9, 0, 0, 0, 0, 0, 0, 0, 9, 7]}, "mean_frequency_cm-1": 1114, "mean_frequency_by_element_cm-1": {"C": 943, "H": 1678, "N": 690, "S": 243, "Br": 75}, "debye_temperature_of_the_mean_frequency_K": 2137, "widest_gap_cm-1": 1543, "branch_groups": [{"branches": 22, "range_cm-1": [0, 175], "kinetic_energy_percent": {"N": 42, "Br": 27, "S": 16}}, {"branches": 2, "range_cm-1": [257, 269], "kinetic_energy_percent": {"N": 44, "S": 39, "H": 13}}, {"branches": 2, "range_cm-1": [346, 359], "kinetic_energy_percent": {"N": 45, "S": 23, "H": 16, "C": 16}}, {"branches": 5, "range_cm-1": [411, 470], "kinetic_energy_percent": {"H": 60, "N": 32}}, {"branches": 13, "range_cm-1": [483, 687], "kinetic_energy_percent": {"H": 57, "N": 21, "C": 18}}, {"branches": 8, "range_cm-1": [693, 763], "kinetic_energy_percent": {"H": 52, "C": 24, "N": 18}}, {"branches": 2, "range_cm-1": [992, 999], "kinetic_energy_percent": {"N": 45, "H": 39, "C": 14}}, {"branches": 2, "range_cm-1": [1083, 1090], "kinetic_energy_percent": {"H": 68, "N": 31}}, {"branches": 2, "range_cm-1": [1111, 1116], "kinetic_energy_percent": {"H": 57, "N": 41}}, {"branches": 2, "range_cm-1": [1154, 1159], "kinetic_energy_percent": {"H": 52, "N": 48}}, {"branches": 2, "range_cm-1": [1340, 1368], "kinetic_energy_percent": {"C": 49, "N": 29, "H": 21}}, {"branches": 2, "range_cm-1": [1393, 1403], "kinetic_energy_percent": {"C": 42, "H": 42, "N": 16}}, {"branches": 4, "range_cm-1": [1515, 1545], "kinetic_energy_percent": {"H": 60, "C": 33}}, {"branches": 6, "range_cm-1": [1606, 1665], "kinetic_energy_percent": {"H": 63, "N": 21, "C": 16}}, {"branches": 2, "range_cm-1": [1710, 1728], "kinetic_energy_percent": {"C": 48, "H": 26, "N": 26}}, {"branches": 2, "range_cm-1": [3271, 3295], "kinetic_energy_percent": {"H": 94}}, {"branches": 2, "range_cm-1": [3314, 3328], "kinetic_energy_percent": {"H": 93}}, {"branches": 1, "range_cm-1": [3339, 3343], "kinetic_energy_percent": {"H": 95}}, {"branches": 3, "range_cm-1": [3350, 3381], "kinetic_energy_percent": {"H": 95}}, {"branches": 4, "range_cm-1": [3472, 3504], "kinetic_energy_percent": {"H": 91}}, {"branches": 2, "range_cm-1": [3541, 3558], "kinetic_energy_percent": {"H": 91}}], "zero_point_energy_meV_per_atom": 207.2, "vibrational_free_energy_meV_per_atom": {"50 K": 207, "100 K": 205, "200 K": 197, "298 K": 184, "600 K": 125, "1000 K": 7}, "vibrational_entropy_J_per_K_mol_atoms": {"50 K": 2.2, "100 K": 5.3, "200 K": 10.1, "298 K": 14.0, "600 K": 23.6, "1000 K": 32.7}, "isochoric_heat_capacity_J_per_K_mol_atoms": {"50 K": 3.4, "100 K": 5.5, "200 K": 8.6, "298 K": 11.1, "600 K": 16.1, "1000 K": 19.4}, "isochoric_specific_heat_at_298_K_J_per_g_K": 0.839, "mean_on_site_force_constant_N_per_m": {"C": 843, "H": 256, "N": 863, "S": 217, "Br": 34}, "rms_displacement_along_one_axis_at_298_K_Å": null, "rms_displacement_along_one_axis_at_0_K_Å": null, "rms_displacement_by_axis_at_298_K_Å": null}, "structure": {"cell": {"a": 4.656, "b": 7.744, "c": 9.314, "alpha": 93.19, "beta": 91.52, "gamma": 103.93}, "sites": [["C", "2i", 0.0501, 0.1399, 0.2369], ["C", "2i", 0.2211, 0.6463, 0.6583], ["H", "2i", 0.058, 0.3871, 0.1754], ["H", "2i", 0.0061, 0.8923, 0.3036], ["H", "2i", 0.1935, 0.9731, 0.6017], ["H", "2i", 0.2293, 0.4473, 0.7929], ["H", "2i", 0.3207, 0.219, 0.0692], ["H", "2i", 0.2824, 0.0001, 0.1175], ["H", "2i", 0.432, 0.4464, 0.6378], ["N", "2i", 0.0642, 0.994, 0.6842], ["N", "2i", 0.023, 0.7001, 0.7482], ["N", "2i", 0.2397, 0.1226, 0.1373], ["N", "2i", 0.3092, 0.5076, 0.703], ["S", "2i", 0.3385, 0.7412, 0.5052], ["Br", "2i", 0.2758, 0.6993, 0.1033]], "relaxed_in": "r²SCAN+rVV10", "starting_structure": "a measured one from the Crystallography Open Database"}, "ground_state": {"method": "r²SCAN+rVV10", "program": "dft", "energy_above_hull_meV_per_atom": 52, "magnetic_order": "none"}, "notes_on_the_results": {"notes": ["No mode is imaginary at the wavevectors that were calculated. Between them the interpolation dips to 14i cm⁻¹ in a few modes, which is probably its own error. Calculated directly at q = (1/4, 1/4, 0), where it gave 12i, the lowest mode is 18 cm⁻¹.", "The mode of 23 cm⁻¹ at q = (0, 1/2, 1/2) is within the calculation's noise of zero, and so might be imaginary.", "The zone's boundary is listed only where a wave doubles the cell. The softest mode there has 44% of its kinetic energy on Br, 32% on N and 11% on S. H moves furthest.", "The displacements are unsettled and may be far off, and the sums at 50 to 200 K are less sure than the rest, since they rest on the longest waves, which the interpolation makes too soft.", "The remaining notes are on the crystal's structure and ground state.", "Its volume ends 6% smaller and its cell's a ends 6% shorter than in the measured structure from which it began. The calculation leaves out thermal and zero-point expansion."]}, "run_times": {"this_property": ["r²SCAN+rVV10 single point, 461 runs: from 6 s (30 atoms, 64 k-points) to 67 s (120 atoms, 18 k-points) on 16 vCPUs, summing to 3.0 h.", "r²SCAN DFPT permittivity and Born charges with their ground state (30 atoms, 30 k-points, further k-points of its own for the field's response): 16 s on 16 vCPUs (Intel Xeon).", "phonopy, phonon spectrum and thermal properties from given force constants (30 atoms): 16 s on 4 vCPUs (AMD EPYC).", "phonopy, phonon density of states from given force constants (30 atoms): 6 s on 4 vCPUs (AMD EPYC).", "phonopy, phonon dispersion from given force constants (30 atoms): 2 s on 4 vCPUs (AMD EPYC).", "Together these used 48 vCPU-hours."]}}